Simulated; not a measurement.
{"formula": "CoP3", "space_group": "Im-3", "property": "the elastic constants, and the bulk, shear and Young's moduli, in a hybrid", "method": {"name": "small strains in a hybrid, starting from the crystal as relaxed in HSEsol", "program": "dft", "run_in": "HSEsol", "as_run": ["The DFT code strained the relaxed crystal in HSEsol. Its stresses are corrected for a coarse k-mesh by runs of r²SCAN. r²SCAN has next to no gap there, so that correction is rough."], "in_general": "The crystal is strained slightly along each independent direction, in the hybrid that relaxed it and its own magnetic order. Each cell's atoms are relaxed on a coarse k-mesh, and r²SCAN's change of stress on a fine one corrects for that, except in a magnetic or correlated insulator, or where a strain nearly closes r²SCAN's gap. The moduli are Hill's means at 0 K. The DFT code relaxes the crystal and each strained cell's atoms, and gives the stresses. Our own scripts combine them and fit the constants."}, "caution": "Some of these results are doubtful; see the notes after them.", "values": {"bulk_modulus_in_GPa": 173, "shear_modulus_in_GPa": 140, "Young's_modulus_in_GPa": 330}, "structure": {"cell": {"a": 7.602}, "sites": [["Co", "8c", 0.25, 0.25, 0.25], ["P", "24g", 0, 0.146, 0.3485]], "relaxed_in": "HSEsol", "starting_structure": "a measured one from the Crystallography Open Database"}, "notes_on_the_results": {"notes": ["The DFT code strained the relaxed crystal in HSEsol. Its stresses are corrected for a coarse k-mesh by runs of r²SCAN. r²SCAN has next to no gap there, so that correction is rough.", "Elastic constants in GPa (atoms relaxed under strains of about 2%): C₁₁ = 372, C₁₂ = 73.3, C₄₄ = 133.", "A polycrystal, by Hill's mean: bulk modulus 173 GPa, shear modulus 140 GPa, Young's modulus 330 GPa, Poisson's ratio 0.18.", "With 125 k-points on the coarse mesh in place of 64, the bulk and shear moduli are 173 and 140 GPa, and single strains' stiffnesses move by up to 1%.", "Held at the hybrid's lattice and not its own, and with its atoms relaxed, r²SCAN gives a bulk modulus of 184 GPa and a shear modulus of 138 GPa."], "on_the_method": {"caveats": ["With 125 k-points on the coarse mesh in place of 64, the bulk and shear moduli are 173 and 140 GPa, and single strains' stiffnesses move by up to 1%."]}}, "run_times": {"this_calculation": ["r²SCAN relaxation in a fixed cell for the elastic constants, 3 runs (16 atoms, 9×9×9 k-mesh): from 12 s (3 steps) to 1.8 min (5 steps) on 16 vCPUs (AMD EPYC), summing to 3.1 min.", "HSEsol relaxation in a fixed cell for the elastic constants, 2 runs (16 atoms, 4×4×4 k-mesh, 4 steps): 3.5 to 3.9 min each on 16 vCPUs (AMD EPYC).", "r²SCAN single point for the elastic constants, 4 runs (16 atoms): from 9 s (5×5×5 k-mesh) to 13 s (4×4×4 k-mesh) on 4 vCPUs (AMD EPYC), summing to 44 s.", "r²SCAN single point for the elastic constants, 2 runs (16 atoms, 9×9×9 k-mesh): 12 to 18 s each on 16 vCPUs (AMD EPYC).", "HSEsol single point for the elastic constants, 2 runs (16 atoms, 5×5×5 k-mesh): 2.5 to 3.8 min each on 16 vCPUs.", "Together these used 4.6 vCPU-hours."]}}